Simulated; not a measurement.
{"formula": "Y2NiRh", "space_group": "P2_1/m", "property": "orbital make-up of the electronic states", "method": {"name": "r²SCAN, with Löwdin's projections of the states", "program": "our DFT code", "known_error": "In our tests on 61 crystals, our DFT code and VASP agreed within 0.05 eV on a centre and 1 point on a share nine times in ten, but another choice of orbitals often changes a share by 10 to 60% of itself, and typically moves a centre by 0.1 eV, or by 0.3 for an early metal's d and 0.7 for a metal's p."}, "notes": ["Our DFT code projects the states on free atoms' orbitals, made orthogonal by Löwdin's method, and our own script averages over energy, so counts and shares are approximate.", "A shell's centre is the mean energy of the middle 80% of its filled states, over all its element's atoms, and its marks are the means around their 10% and 90% points. Its count includes its share of the bonds, so a formally empty shell has one too.", "Energies are from the Fermi level, and states are counted down to −12 eV, or −17 for Y 4d. A shell may have gaps between its marks, so its centre is a mean and needn't be a level. Weight in a distant band can pull a mark far out, and the centre too.", "Densities of states are of both spins, and are converged to about 5%, except beside narrow peaks and in dips. Those at the Fermi level are averaged over about 0.1 eV, so beside a steep edge they take in its tail.", "The rest of the states lies in shells that aren't named, such as most elements' outer s, or in no orbital, as between the atoms. Most metals' empty p shells aren't projected on, so their neighbours' counts and shares take in part of that weight.", "The d shell of Y is wide enough to take in part of the neighbours' states, so its weight in the filled states and at the Fermi level can be too high."], "structure": {"cell": {"a": 5.651, "b": 4.042, "c": 7.698, "beta": 109.95}, "sites": [["Y", "2e", 0.216, 0.25, 0.428], ["Y", "2e", 0.2167, 0.25, 0.9303], ["Ni", "2e", 0.6494, 0.25, 0.7889], ["Rh", "2e", 0.6513, 0.25, 0.2864]], "relaxed_in": "r²SCAN", "starting_structure": "a calculated one from the Alexandria database"}, "values": {"filled_shells": {"Y 4d": {"electrons_per_atom": 2.0, "centre_eV": -2.2, "lower_mark_eV": -3.7, "upper_mark_eV": -0.6}, "Ni 3d": {"electrons_per_atom": 8.9, "centre_eV": -1.7, "lower_mark_eV": -3.0, "upper_mark_eV": -1.0}, "Rh 4d": {"electrons_per_atom": 8.5, "centre_eV": -2.56, "lower_mark_eV": -3.5, "upper_mark_eV": -1.1}}, "states_at_the_fermi_level_per_eV_per_atom": 0.59, "mean_states_per_eV_per_atom_in_ranges_from_the_fermi_level": {"−1.5 to 0 eV": 1.31, "−0.3 to 0 eV": 0.51, "0 to 0.3 eV": 0.72, "0 to 1.5 eV": 0.9}, "shares_at_the_fermi_level_percent": {"Y 4d": 47, "Ni 3d": 15, "Rh 4d": 12, "the rest": 25}, "states_at_the_fermi_level_per_eV_per_atom_of_its_element": {"Y 4d": 0.56, "Ni 3d": 0.36, "Rh 4d": 0.29}}, "ground_state": {"method": "r²SCAN", "program": "our DFT code", "energy_above_hull_meV_per_atom": 10, "magnetic_order": "none"}, "notes_on_the_results": {"notes": ["Within 1.5 eV of the Fermi level the density of states, per eV and atom and averaged over about 0.1 eV, is highest (3.52) at the lower end of that range. Within 1.5 eV of the Fermi level it is lowest (0.26) at −0.60 eV."]}, "run_times": {"this_property": ["Our DFT code, r²SCAN single point with density of states (8 atoms, 315 k-points, 1,872-point k-mesh for the density of states): 37 s on 16 vCPUs (AMD EPYC)."]}}